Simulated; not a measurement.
{"formula": "Sr5Si2As6", "space_group": "Pbam", "property": "electric field gradients and quadrupole couplings", "method": {"name": "r²SCAN+rVV10", "program": "dft", "known_error": "In our tests on 74 crystals, 83 quadrupole couplings of various elements lay typically 10% from the measured ones, and within 25% four times in five, though small ones can be far off."}, "notes": ["The gradients are for atoms at rest. Vzz is the tensor's principal value of largest size. A coupling is the size of eQVzz/h, for the isotope's tabulated quadrupole moment Q (Stone, IAEA, INDC(NDS)-0833, 2021). A site's number counts its element's sites in the structure's order."], "caution": "Some of these results are doubtful; see the notes after them.", "values": {"sites": {"Sr1": {"Vzz_1e21_V_per_m2": -5.27, "asymmetry": 0.1, "isotope": "87Sr", "quadrupole_coupling_size_MHz": 38.9, "highest_NQR_line_MHz": 6.47}, "Sr2": {"Vzz_1e21_V_per_m2": -1.67, "asymmetry": 0.94, "isotope": "87Sr", "quadrupole_coupling_size_MHz": 12.3, "highest_NQR_line_MHz": 1.9}, "Sr3": {"Vzz_1e21_V_per_m2": -2.01, "asymmetry": 0.94, "isotope": "87Sr", "quadrupole_coupling_size_MHz": 14.9, "highest_NQR_line_MHz": 2.29}, "Si": {"Vzz_1e21_V_per_m2": -2.25, "asymmetry": 0.33}, "As1": {"Vzz_1e21_V_per_m2": -25.8, "asymmetry": 0.64, "Vzz_axis": "at 86° to its shortest bond (to Si)", "isotope": "75As", "quadrupole_coupling_size_MHz": 194, "highest_NQR_line_MHz": 104}, "As2": {"Vzz_1e21_V_per_m2": 22.4, "asymmetry": 0.06, "Vzz_axis": "towards a neighbouring Si", "isotope": "75As", "quadrupole_coupling_size_MHz": 168, "highest_NQR_line_MHz": 84.2}, "As3": {"Vzz_1e21_V_per_m2": 21.6, "asymmetry": 0.19, "Vzz_axis": "towards a neighbouring Si", "isotope": "75As", "quadrupole_coupling_size_MHz": 163, "highest_NQR_line_MHz": 81.8}}}, "structure": {"cell": {"a": 11.77, "b": 14.478, "c": 4.085}, "sites": [["Sr", "2a", 0, 0, 0], ["Sr", "4g", 0.0724, 0.2459, 0], ["Sr", "4g", 0.1605, 0.5023, 0], ["Si", "4h", 0.1767, 0.7099, 0.5], ["As", "4g", 0.1812, 0.8154, 0], ["As", "4h", 0.0161, 0.615, 0.5], ["As", "4h", 0.1666, 0.0998, 0.5]], "relaxed_in": "r²SCAN+rVV10", "starting_structure": "a calculated one from the Alexandria database"}, "ground_state": {"method": "r²SCAN+rVV10", "program": "dft", "energy_above_hull_meV_per_atom": 70, "magnetic_order": "none"}, "notes_on_the_results": {"notes": ["By Löwdin's projections, As1's p orbital along the axis of Vzz holds 1.51 electrons, and the two across it 1.13 each on average; As2's p orbital along the axis of Vzz holds 1.05 electrons, and the two across it 1.43 each on average; As3's p orbital along the axis of Vzz holds 1.09 electrons, and the two across it 1.44 each on average. These counts move charge from anions to cations, so they compare only between sites with like neighbours, and to about 0.03 electron. In our tests such counts followed large changes of a gradient, but not always those of about 10%.", "At Sr1, Sr2, Sr3 and Si, a coarser mesh of k-points may change the gradient by up to a quarter, or by 0.04 × 10²¹ V/m² where it is small.", "Where the asymmetry is near 1, Vzz's sign and axis say little.", "The remaining notes are on the crystal's structure and ground state.", "Another structure of this formula, one built by analogy with a form of Sr₅Sn₂As₆, in space group Pbam too but with its atoms arranged differently, lies 22 meV per atom below the crystal.", "The ground state's bands, in r²SCAN+rVV10, touch or overlap only slightly, and that functional can close a real gap."]}, "run_times": {"this_property": ["r²SCAN+rVV10 single point with electric field gradients, 2 runs (26 atoms): 33 s (84 k-points) and 55 s (162 k-points) on 16 vCPUs (Intel Xeon).", "r²SCAN+rVV10 single point (26 atoms, 144 k-points): 98 s on 16 vCPUs (Intel Xeon).", "Together these used 50 vCPU-minutes."]}}